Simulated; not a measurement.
{"formula": "BaSrW2O8", "space_group": "I-4m2", "property": "infrared spectrum", "method": {"name": "r²SCAN, from the harmonic vibrations at Γ and the Born charges", "program": "dft", "known_error": "In our tests of r²SCAN on 200 measured infrared and Raman lines of 41 crystals, half of the frequencies were within 1.6% and nine in ten within 7%, soft ones worst, but no intensity was compared with a measurement."}, "notes": ["By symmetry, the optical modes are 4A1 + 2B1, seen in Raman spectra alone; 7B2 + 9E, seen in both Raman and infrared spectra; and 2A2, seen in neither.", "Only a few kinds of bond are examined in naming a mode's motion, so it may also stretch others.", "The lines are at their harmonic, transverse frequencies. Stability away from Γ wasn't calculated. Intensities are areas, averaged over directions and for a mole of the formula as it's written. A relative one has the largest as 100, and is null where symmetry forbids the line. Brackets give the direction of the field that is absorbed. Only the main shares of the kinetic energy are given.", "The values leave out spin–orbit coupling.", "The remaining notes are on the crystal's structure and ground state.", "In a wide-gap oxide of Ti, V, Nb, Ta, Mo or W, the gap in r²SCAN is typically 0 to 15% below the measured edge of absorption, by our tests."], "structure": {"cell": {"a": 7.871, "c": 7.028}, "sites": [["Ba", "2a", 0, 0, 0], ["Sr", "2c", 0, 0.5, 0.25], ["W", "2b", 0, 0, 0.5], ["W", "2d", 0, 0.5, 0.75], ["O", "8i", 0.181, 0, 0.6524], ["O", "8i", 0.3242, 0, 0.0914]], "relaxed_in": "r²SCAN", "starting_structure": "a calculated one from the Alexandria database"}, "values": {"infrared_active_lines": 16, "strongest_line_cm-1": 827, "its_intensity_km_per_mol": 2562, "total_intensity_km_per_mol": 6198, "highest_polar_longitudinal_frequency_cm-1": 919, "lines": [{"frequency_cm-1": 48, "symmetry": "A2", "relative_intensity": null, "raman_active": false, "kinetic_energy": "O 100%", "motion": "turns WO₄ groups"}, {"frequency_cm-1": 62, "symmetry": "E (⊥ c)", "relative_intensity": 0, "raman_active": true, "kinetic_energy": "W 64%, O 19%", "motion": "shifts WO₄ groups"}, {"frequency_cm-1": 78, "symmetry": "B2 (∥ c)", "relative_intensity": 0, "raman_active": true, "kinetic_energy": "W 59%, O 18%, Ba 16%", "motion": "shifts WO₄ groups"}, {"frequency_cm-1": 84, "symmetry": "E (⊥ c)", "relative_intensity": 0, "raman_active": true, "kinetic_energy": "O 66%, Ba 23%", "motion": "turns WO₄ groups"}, {"frequency_cm-1": 118, "symmetry": "E (⊥ c)", "relative_intensity": 10, "raman_active": true, "kinetic_energy": "Sr 66%, W 20%"}, {"frequency_cm-1": 125, "symmetry": "B2 (∥ c)", "relative_intensity": 5, "raman_active": true, "kinetic_energy": "Sr 76%"}, {"frequency_cm-1": 128, "symmetry": "A2", "relative_intensity": null, "raman_active": false, "kinetic_energy": "O 100%", "motion": "turns WO₄ groups"}, {"frequency_cm-1": 155, "symmetry": "E (⊥ c)", "relative_intensity": 0, "raman_active": true, "kinetic_energy": "O 41%, Ba 32%, W 17%"}, {"frequency_cm-1": 156, "symmetry": "B2 (∥ c)", "relative_intensity": 9, "raman_active": true, "kinetic_energy": "Ba 60%, W 24%"}, {"frequency_cm-1": 183, "symmetry": "E (⊥ c)", "relative_intensity": 4, "raman_active": true, "kinetic_energy": "O 92%", "motion": "turns WO₄ groups"}, {"frequency_cm-1": 271, "symmetry": "E (⊥ c)", "relative_intensity": 8, "raman_active": true, "kinetic_energy": "O 88%", "motion": "bends WO₄ groups"}, {"frequency_cm-1": 285, "symmetry": "B1", "relative_intensity": null, "raman_active": true, "kinetic_energy": "O 100%", "motion": "bends WO₄ groups"}, {"frequency_cm-1": 324, "symmetry": "B2 (∥ c)", "relative_intensity": 7, "raman_active": true, "kinetic_energy": "O 81%, W 18%", "motion": "bends WO₄ groups"}, {"frequency_cm-1": 325, "symmetry": "E (⊥ c)", "relative_intensity": 0, "raman_active": true, "kinetic_energy": "O 91%", "motion": "bends WO₄ groups"}, {"frequency_cm-1": 330, "symmetry": "B1", "relative_intensity": null, "raman_active": true, "kinetic_energy": "O 100%", "motion": "bends WO₄ groups"}, {"frequency_cm-1": 335, "symmetry": "A1", "relative_intensity": null, "raman_active": true, "kinetic_energy": "O 100%", "motion": "bends WO₄ groups"}, {"frequency_cm-1": 370, "symmetry": "B2 (∥ c)", "relative_intensity": 0, "raman_active": true, "kinetic_energy": "O 85%", "motion": "bends WO₄ groups"}, {"frequency_cm-1": 376, "symmetry": "A1", "relative_intensity": null, "raman_active": true, "kinetic_energy": "O 100%", "motion": "bends WO₄ groups"}, {"frequency_cm-1": 819, "symmetry": "B2 (∥ c)", "relative_intensity": 22, "raman_active": true, "kinetic_energy": "O 88%", "motion": "stretches W–O antisymmetrically"}, {"frequency_cm-1": 827, "symmetry": "E (⊥ c)", "relative_intensity": 100, "raman_active": true, "kinetic_energy": "O 88%", "motion": "stretches W–O antisymmetrically"}, {"frequency_cm-1": 843, "symmetry": "B2 (∥ c)", "relative_intensity": 49, "raman_active": true, "kinetic_energy": "O 88%", "motion": "stretches W–O antisymmetrically"}, {"frequency_cm-1": 848, "symmetry": "E (⊥ c)", "relative_intensity": 28, "raman_active": true, "kinetic_energy": "O 89%", "motion": "stretches W–O antisymmetrically"}, {"frequency_cm-1": 946, "symmetry": "A1", "relative_intensity": null, "raman_active": true, "kinetic_energy": "O 100%", "motion": "stretches W–O symmetrically"}, {"frequency_cm-1": 971, "symmetry": "A1", "relative_intensity": null, "raman_active": true, "kinetic_energy": "O 100%", "motion": "stretches W–O symmetrically"}]}, "ground_state": {"method": "r²SCAN", "program": "dft", "energy_above_hull_meV_per_atom": 58, "magnetic_order": "none"}, "notes_on_the_results": {"notes": ["The Born charges, as means over directions and each element's atoms, are 2.93 for Ba, 2.78 for Sr, 3.54 for W and −1.60 for O. A line's dipole needn't follow from the mean Born charges, since their principal values run from −3.17 to −0.67 for O."]}, "run_times": {"this_property": ["r²SCAN DFPT Γ-point phonons, permittivity and Born charges with their ground state (12 atoms, 45 k-points, further k-points of its own for the field's response): 33 s on 16 vCPUs (Intel Xeon)."]}}